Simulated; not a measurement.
{"material": "amorphous Hf₀.₅Ti₀.₅O₁.₂₂N₀.₅₂ on Si", "family": "amorphous insulators on silicon, germanium and other cubic channels", "design": {"channel": "Si", "host": "Hf", "guest": "Ti", "share": 0.5, "nitrogen": 0.3}, "what": "one periodic stack of amorphous Hf₀.₅Ti₀.₅O₁.₂₂N₀.₅₂ and Si(001), with two interfaces", "formula": "Hf21Ti21N26O61Si88", "method": "A stack is periodic, with two abrupt interfaces on Si(001), and has no native oxide, interlayer, hydrogen or fixed charge. The insulator has just enough extra anions to take the electrons of the faces' cut bonds. The insulator was melted and quenched between the faces by the learned potential PET-MAD, with every mass set to 25 u, under restraints that keep the channel whole, its back bonds free of anions, the anions apart and the film unpolarised. Then r²SCAN relaxed it for up to about eight steps at one k-point, with the channel's inner planes held, and lined up the two sides by the potentials at their atoms. The insulator's edges are medians over 6 cells of the glass alone, which PET-MAD quenched and r²SCAN relaxed. They are from PBE0 with 1/ε∞ of exact exchange, in one snapshot of PET-MAD's zero-point and 300 K vibrations. The channel's edges are HSE06's at r²SCAN's lattice, with the valence edge raised as spin–orbit coupling raises r²SCAN's. The code is our DFT code, but for the channel's lattice and spin–orbit shift and the glass's ε∞, which are VASP's.", "check_against_measurements": {"summary": "This method failed its check, against internal photoemission from one group on 12 channels and photoemission from seven groups on silicon. Between channels, a change in the insulator's conduction edge over the channel's valence edge was 0.68 eV off (root mean square), where 0.5 was allowed and predicting no change gives 0.70. A change of insulator was 0.69 eV off for electrons, against 0.64, and 0.87 for holes, against 0.92. Without silica, both were about twice as far off as predicting no change. Against internal photoemission, the conduction edges of insulators other than silica lay 0.5 eV too low on silicon, on average, and 0.5 eV too high on germanium. Barriers for holes were 0.7 eV too high on average, and Al₂O₃'s and HfO₂'s on silicon 0.9 to 2.3 eV too high. Nine of the alloy channels weren't compared, SiGe among them. The channel's gap, which the barrier for electrons subtracts, is unchecked, as are the density, the permittivity and the bonds.", "properties": {}}, "caveats": ["The potential feels no long-range field, and it sets where the ions near the interface end up, and so the interface's dipole. Melting eight pairs again in r²SCAN moved their mean barriers by up to 0.7 eV, and the standard errors leave that out.", "A stack has a gap if r²SCAN gives it over 0.3 eV at its one k-point. The others are averaged in, and the mean is unsound if they are the majority.", "By our own rule, a cell is partly crystallised if its cations' strongest Bragg peak is over half a perfect crystal's. Glassy ones have 0.15 to 0.4 of it, and some lie between.", "The hybrid's gaps of these glasses can miss those of real films by about 2 eV either way. Silica's is 9.9 eV against a measured 8.9 (Afanas'ev and Stesmans, 2000)."], "against_photoemission": "This very pair wasn't compared. In the check's Al₂Hf₂O₇ on Si, the insulator's conduction edge over the channel's valence edge is 0.76 eV below one group's measured value, and the barrier for holes is 1.77 eV above one group's measured value. In the check's HfO₂ on Si, the insulator's conduction edge over the channel's valence edge is 0.65 eV below the median of 3 series of measurements (whose values span 0.1 eV), and the barrier for holes is 1.12 eV above the median of 6 series of measurements (whose values span 0.6 eV). In the check's Hf₀.₇Si₀.₃O₂ on Si, the insulator's conduction edge over the channel's valence edge is 0.37 eV below the median of 2 series of measurements (whose values span 0.5 eV), and the barrier for holes is 1.20 eV above the median of 2 series of measurements (whose values span 0.6 eV). In the check's Hf₀.₉Si₀.₁O₂ on Si, the insulator's conduction edge over the channel's valence edge is 0.25 eV below one group's measured value, and the barrier for holes is 0.63 eV above one group's measured value. In the check's TiO₂ on Si, the barrier for holes is 1.13 eV above one group's measured value. Nitrogen moves the valence edge, and this design may miss by another amount.", "this_stack": {"electron_barrier_ev": null, "hole_barrier_ev": null, "r2scan_gap_at_one_k_point_ev": 0.254}, "mean_of_all_stacks": {"electron_barrier_ev": null, "hole_barrier_ev": null, "percent_with_a_gap": 40.0}, "partly_crystallised": false, "strongest_bragg_peak_of_the_cations": 0.261, "mean_atom_of_the_channel_faces": {"bonds_to_insulator_anions": 2.0, "bonds_to_insulator_cations": 0.0, "bonds_along_the_face": 0.0, "share_with_under_four_bonds": 0.0}, "largest_force_left_ev_angstrom": 0.106, "quench_ps": 13.8, "structure_from_learned_potential": {"lattice_angstrom": [[10.88, 0.0, 0.0], [0.0, 10.88, 0.0], [0.0, 0.0, 29.229]], "sites_fractional": [["Si", 0.0096, 0.0346, 0.4695], ["Si", 0.222, 0.2377, 0.4642], ["Si", 0.0179, 0.538, 0.468], ["Si", 0.2268, 0.7394, 0.4659], ["Si", 0.5272, 0.0196, 0.4725], ["Si", 0.7235, 0.2367, 0.4649], ["Si", 0.5166, 0.5202, 0.4731], ["Si", 0.7216, 0.7354, 0.4598], ["Si", 0.1166, 0.3836, 0.4203], ["Si", 0.3741, 0.1234, 0.4244], ["Si", 0.1152, 0.881, 0.4221], ["Si", 0.3686, 0.6207, 0.4226], ["Si", 0.6151, 0.3794, 0.421], ["Si", 0.8672, 0.1283, 0.4194], ["Si", 0.6162, 0.8809, 0.4178], ["Si", 0.8714, 0.6274, 0.4187], ["Si", 0.9958, 0.2532, 0.3732], ["Si", 0.25, 0.9988, 0.375], ["Si", 0.9983, 0.7535, 0.3731], ["Si", 0.2497, 0.4987, 0.3732], ["Si", 0.4957, 0.2486, 0.3744], ["Si", 0.7493, 0.9994, 0.3722], ["Si", 0.4918, 0.7479, 0.3737], ["Si", 0.7484, 0.4966, 0.3734], ["Si", 0.125, 0.125, 0.3257], ["Si", 0.375, 0.375, 0.3257], ["Si", 0.125, 0.625, 0.3257], ["Si", 0.375, 0.875, 0.3257], ["Si", 0.625, 0.125, 0.3257], ["Si", 0.875, 0.375, 0.3257], ["Si", 0.625, 0.625, 0.3257], ["Si", 0.875, 0.875, 0.3257], ["Si", 0.0, 0.0, 0.2792], ["Si", 0.25, 0.25, 0.2792], ["Si", 0.0, 0.5, 0.2792], ["Si", 0.25, 0.75, 0.2792], ["Si", 0.5, 0.0, 0.2792], ["Si", 0.75, 0.25, 0.2792], ["Si", 0.5, 0.5, 0.2792], ["Si", 0.75, 0.75, 0.2792], ["Si", 0.125, 0.375, 0.2326], ["Si", 0.375, 0.125, 0.2326], ["Si", 0.125, 0.875, 0.2326], ["Si", 0.375, 0.625, 0.2326], ["Si", 0.625, 0.375, 0.2326], ["Si", 0.875, 0.125, 0.2326], ["Si", 0.625, 0.875, 0.2326], ["Si", 0.875, 0.625, 0.2326], ["Si", 0.0, 0.25, 0.1861], ["Si", 0.25, 0.0, 0.1861], ["Si", 0.0, 0.75, 0.1861], ["Si", 0.25, 0.5, 0.1861], ["Si", 0.5, 0.25, 0.1861], ["Si", 0.75, 0.0, 0.1861], ["Si", 0.5, 0.75, 0.1861], ["Si", 0.75, 0.5, 0.1861], ["Si", 0.125, 0.125, 0.1396], ["Si", 0.375, 0.375, 0.1396], ["Si", 0.125, 0.625, 0.1396], ["Si", 0.375, 0.875, 0.1396], ["Si", 0.625, 0.125, 0.1396], ["Si", 0.875, 0.375, 0.1396], ["Si", 0.625, 0.625, 0.1396], ["Si", 0.875, 0.875, 0.1396], ["Si", 0.0053, 0.9953, 0.093], ["Si", 0.2438, 0.2542, 0.0959], ["Si", 0.9979, 0.5055, 0.0914], ["Si", 0.248, 0.7533, 0.0899], ["Si", 0.5029, 0.9999, 0.092], ["Si", 0.7526, 0.2486, 0.0927], ["Si", 0.4961, 0.5047, 0.0934], ["Si", 0.7563, 0.7505, 0.0899], ["Si", 0.1159, 0.3702, 0.0479], ["Si", 0.374, 0.1357, 0.0524], ["Si", 0.1322, 0.8867, 0.0407], ["Si", 0.3654, 0.6198, 0.0433], ["Si", 0.6343, 0.387, 0.0501], ["Si", 0.8791, 0.1176, 0.0479], ["Si", 0.6319, 0.88, 0.043], ["Si", 0.8911, 0.6345, 0.0391], ["Si", 0.0135, 0.2245, 0.0001], ["Si", 0.2355, 0.0532, 0.9992], ["Si", 0.0072, 0.7758, 0.9867], ["Si", 0.2641, 0.4544, 0.999], ["Si", 0.4888, 0.2759, 0.0101], ["Si", 0.7901, 0.9786, 0.9962], ["Si", 0.5203, 0.7288, 0.0033], ["Si", 0.7353, 0.5257, 0.9991], ["Ti", 0.3237, 0.2455, 0.8206], ["O", 0.9304, 0.9086, 0.7898], ["O", 0.9605, 0.4943, 0.5197], ["Hf", 0.4618, 0.7317, 0.8911], ["O", 0.4089, 0.5106, 0.6132], ["O", 0.3312, 0.8068, 0.6388], ["N", 0.2139, 0.499, 0.7828], ["O", 0.5155, 0.9658, 0.5262], ["O", 0.0013, 0.2091, 0.8606], ["Ti", 0.7604, 0.7272, 0.7178], ["O", 0.7742, 0.0618, 0.9482], ["O", 0.8454, 0.0193, 0.6855], ["Ti", 0.741, 0.8871, 0.8216], ["Ti", 0.0204, 0.6554, 0.6874], ["Ti", 0.8034, 0.4467, 0.6543], ["Ti", 0.6431, 0.6467, 0.8089], ["O", 0.4464, 0.6874, 0.8112], ["N", 0.1371, 0.8073, 0.7154], ["O", 0.1549, 0.9271, 0.8083], ["Hf", 0.5331, 0.2609, 0.7238], ["Hf", 0.8362, 0.1852, 0.7147], ["O", 0.1706, 0.2982, 0.6985], ["Ti", 0.7009, 0.7771, 0.5606], ["O", 0.5445, 0.3196, 0.9084], ["N", 0.6114, 0.8033, 0.8515], ["O", 0.213, 0.0271, 0.6729], ["Ti", 0.5829, 0.1016, 0.5678], ["O", 0.6555, 0.1337, 0.6981], ["O", 0.3815, 0.9091, 0.7488], ["O", 0.5342, 0.5557, 0.8967], ["N", 0.0985, 0.6988, 0.8369], ["N", 0.2844, 0.2441, 0.8872], ["N", 0.1462, 0.5192, 0.6752], ["Hf", 0.6796, 0.4406, 0.8901], ["N", 0.742, 0.5028, 0.8269], ["O", 0.004, 0.015, 0.6166], ["N", 0.8536, 0.5623, 0.6987], ["O", 0.5543, 0.0664, 0.8931], ["O", 0.6236, 0.1363, 0.4902], ["Hf", 0.0252, 0.9511, 0.6803], ["O", 0.1196, 0.1346, 0.4782], ["N", 0.1891, 0.4552, 0.945], ["O", 0.7678, 0.4743, 0.9481], ["O", 0.3985, 0.4114, 0.8359], ["O", 0.0672, 0.6991, 0.6249], ["O", 0.2372, 0.2609, 0.6122], ["O", 0.5166, 0.0096, 0.6182], ["Hf", 0.3375, 0.1054, 0.6248], ["N", 0.3008, 0.6036, 0.8857], ["Ti", 0.9115, 0.0921, 0.9022], ["Hf", 0.2809, 0.4532, 0.7204], ["N", 0.1149, 0.6477, 0.4918], ["Hf", 0.2319, 0.1492, 0.7266], ["N", 0.6287, 0.7992, 0.6895], ["O", 0.2464, 0.6971, 0.5682], ["N", 0.7359, 0.1038, 0.5895], ["O", 0.7582, 0.8671, 0.6059], ["O", 0.6286, 0.9986, 0.7962], ["Ti", 0.5331, 0.5976, 0.6965], ["N", 0.4866, 0.4666, 0.5268], ["O", 0.5351, 0.7289, 0.5727], ["O", 0.8097, 0.0239, 0.8564], ["Ti", 0.0578, 0.5401, 0.8045], ["Ti", 0.3317, 0.5648, 0.8233], ["N", 0.3936, 0.3746, 0.9808], ["O", 0.4027, 0.1577, 0.6899], ["Hf", 0.5862, 0.5401, 0.582], ["O", 0.4732, 0.7811, 0.9546], ["O", 0.9419, 0.4792, 0.6104], ["O", 0.6217, 0.6317, 0.4784], ["Hf", 0.0859, 0.3595, 0.6368], ["Ti", 0.7866, 0.4749, 0.7552], ["Hf", 0.3701, 0.8406, 0.5629], ["Ti", 0.9019, 0.3493, 0.8371], ["O", 0.8907, 0.8749, 0.9786], ["N", 0.635, 0.5865, 0.7465], ["O", 0.9442, 0.0199, 0.5195], ["O", 0.9665, 0.2562, 0.5779], ["O", 0.2714, 0.3048, 0.5098], ["N", 0.8501, 0.1808, 0.7863], ["Ti", 0.8634, 0.3793, 0.5569], ["Ti", 0.6459, 0.1753, 0.9227], ["O", 0.4676, 0.4287, 0.7042], ["N", 0.3565, 0.6419, 0.7029], ["N", 0.7558, 0.2592, 0.8749], ["N", 0.761, 0.7527, 0.783], ["O", 0.6392, 0.5364, 0.651], ["O", 0.7507, 0.6234, 0.5675], ["Hf", 0.1541, 0.848, 0.8763], ["O", 0.3174, 0.0018, 0.9567], ["O", 0.4626, 0.2255, 0.5827], ["O", 0.2886, 0.9956, 0.5756], ["N", 0.3484, 0.8863, 0.8705], ["Hf", 0.2701, 0.625, 0.633], ["N", 0.0393, 0.9933, 0.8876], ["Ti", 0.7083, 0.1586, 0.8194], ["O", 0.5749, 0.1826, 0.9792], ["Hf", 0.0744, 0.612, 0.5623], ["O", 0.0407, 0.0843, 0.7318], ["N", 0.0812, 0.7312, 0.9365], ["O", 0.9476, 0.254, 0.9489], ["Hf", 0.6763, 0.9638, 0.6563], ["O", 0.3185, 0.8207, 0.4981], ["O", 0.6272, 0.6282, 0.9914], ["Hf", 0.1121, 0.2972, 0.9131], ["Ti", 0.0597, 0.801, 0.7801], ["O", 0.7239, 0.354, 0.7143], ["O", 0.7238, 0.3942, 0.5925], ["O", 0.399, 0.095, 0.824], ["Hf", 0.383, 0.4203, 0.9099], ["O", 0.1781, 0.1776, 0.7963], ["N", 0.1422, 0.1621, 0.9758], ["O", 0.5924, 0.2475, 0.7881], ["O", 0.0086, 0.6446, 0.7563], ["Hf", 0.3725, 0.0643, 0.8976], ["Ti", 0.1244, 0.5847, 0.9035], ["Hf", 0.0193, 0.0692, 0.8085], ["O", 0.7947, 0.3039, 0.507], ["Hf", 0.4601, 0.9147, 0.809], ["O", 0.9185, 0.3042, 0.6693], ["Hf", 0.3483, 0.3708, 0.5646], ["Ti", 0.3085, 0.815, 0.7026], ["N", 0.9383, 0.4165, 0.7809], ["Ti", 0.9082, 0.0884, 0.5756], ["O", 0.9083, 0.7967, 0.6897], ["O", 0.3545, 0.2842, 0.7573], ["O", 0.1777, 0.4735, 0.5839], ["O", 0.769, 0.8126, 0.5044], ["N", 0.0314, 0.4505, 0.8689]]}, "structure_after_r2scan": {"lattice_angstrom": [[10.88, 0.0, 0.0], [0.0, 10.88, 0.0], [0.0, 0.0, 29.229]], "sites_fractional": [["Si", 0.0139, 0.0319, 0.4674], ["Si", 0.2257, 0.2341, 0.4634], ["Si", 0.0234, 0.5338, 0.4668], ["Si", 0.2303, 0.7363, 0.4649], ["Si", 0.5295, 0.0169, 0.4704], ["Si", 0.7276, 0.2325, 0.4634], ["Si", 0.5207, 0.516, 0.4718], ["Si", 0.7235, 0.7323, 0.4587], ["Si", 0.1204, 0.3803, 0.4199], ["Si", 0.3763, 0.121, 0.4237], ["Si", 0.1178, 0.8782, 0.4218], ["Si", 0.3712, 0.6179, 0.4226], ["Si", 0.6182, 0.3766, 0.4205], ["Si", 0.8704, 0.1249, 0.4184], ["Si", 0.6183, 0.8778, 0.4168], ["Si", 0.8743, 0.6241, 0.4189], ["Si", 0.9967, 0.2527, 0.3726], ["Si", 0.25, 0.998, 0.3744], ["Si", 0.9989, 0.7523, 0.3728], ["Si", 0.2506, 0.4985, 0.3726], ["Si", 0.4968, 0.2476, 0.3738], ["Si", 0.7494, 0.9986, 0.3714], ["Si", 0.4919, 0.7464, 0.3731], ["Si", 0.7492, 0.4963, 0.3728], ["Si", 0.125, 0.125, 0.3257], ["Si", 0.375, 0.375, 0.3257], ["Si", 0.125, 0.625, 0.3257], ["Si", 0.375, 0.875, 0.3257], ["Si", 0.625, 0.125, 0.3257], ["Si", 0.875, 0.375, 0.3257], ["Si", 0.625, 0.625, 0.3257], ["Si", 0.875, 0.875, 0.3257], ["Si", 0.0, 0.0, 0.2792], ["Si", 0.25, 0.25, 0.2792], ["Si", 0.0, 0.5, 0.2792], ["Si", 0.25, 0.75, 0.2792], ["Si", 0.5, 0.0, 0.2792], ["Si", 0.75, 0.25, 0.2792], ["Si", 0.5, 0.5, 0.2792], ["Si", 0.75, 0.75, 0.2792], ["Si", 0.125, 0.375, 0.2326], ["Si", 0.375, 0.125, 0.2326], ["Si", 0.125, 0.875, 0.2326], ["Si", 0.375, 0.625, 0.2326], ["Si", 0.625, 0.375, 0.2326], ["Si", 0.875, 0.125, 0.2326], ["Si", 0.625, 0.875, 0.2326], ["Si", 0.875, 0.625, 0.2326], ["Si", 0.0, 0.25, 0.1861], ["Si", 0.25, 0.0, 0.1861], ["Si", 0.0, 0.75, 0.1861], ["Si", 0.25, 0.5, 0.1861], ["Si", 0.5, 0.25, 0.1861], ["Si", 0.75, 0.0, 0.1861], ["Si", 0.5, 0.75, 0.1861], ["Si", 0.75, 0.5, 0.1861], ["Si", 0.125, 0.125, 0.1396], ["Si", 0.375, 0.375, 0.1396], ["Si", 0.125, 0.625, 0.1396], ["Si", 0.375, 0.875, 0.1396], ["Si", 0.625, 0.125, 0.1396], ["Si", 0.875, 0.375, 0.1396], ["Si", 0.625, 0.625, 0.1396], ["Si", 0.875, 0.875, 0.1396], ["Si", 0.0071, 0.9927, 0.0931], ["Si", 0.2455, 0.2514, 0.0953], ["Si", 0.9996, 0.5036, 0.0914], ["Si", 0.25, 0.7513, 0.0898], ["Si", 0.5044, 0.9983, 0.0921], ["Si", 0.7538, 0.247, 0.093], ["Si", 0.498, 0.5014, 0.093], ["Si", 0.7575, 0.749, 0.0899], ["Si", 0.1163, 0.3682, 0.047], ["Si", 0.3751, 0.131, 0.0513], ["Si", 0.134, 0.8838, 0.0402], ["Si", 0.3664, 0.6162, 0.0428], ["Si", 0.6355, 0.3819, 0.0492], ["Si", 0.8791, 0.1139, 0.0482], ["Si", 0.632, 0.8771, 0.0425], ["Si", 0.891, 0.6306, 0.039], ["Si", 0.0153, 0.2184, 0.001], ["Si", 0.2377, 0.0473, 0.9987], ["Si", 0.0083, 0.7713, 0.9874], ["Si", 0.2671, 0.4505, 0.9984], ["Si", 0.4898, 0.2714, 0.0097], ["Si", 0.7928, 0.9724, 0.997], ["Si", 0.5226, 0.7237, 0.0037], ["Si", 0.7357, 0.5219, 0.9993], ["Ti", 0.3246, 0.2325, 0.8208], ["O", 0.9334, 0.8962, 0.7921], ["O", 0.9694, 0.4864, 0.519], ["Hf", 0.4662, 0.7215, 0.8916], ["O", 0.419, 0.5036, 0.6133], ["O", 0.3387, 0.7955, 0.6397], ["N", 0.2186, 0.4964, 0.7823], ["O", 0.5164, 0.9631, 0.5239], ["O", 0.0029, 0.2056, 0.8611], ["Ti", 0.762, 0.7221, 0.7154], ["O", 0.7753, 0.0552, 0.9485], ["O", 0.8558, 0.0159, 0.6829], ["Ti", 0.7455, 0.8754, 0.8224], ["Ti", 0.0275, 0.6474, 0.6874], ["Ti", 0.8149, 0.4375, 0.6519], ["Ti", 0.6482, 0.6355, 0.8077], ["O", 0.4542, 0.6778, 0.8097], ["N", 0.1442, 0.7917, 0.7152], ["O", 0.1575, 0.9191, 0.8093], ["Hf", 0.5387, 0.2438, 0.7245], ["Hf", 0.8448, 0.1783, 0.7141], ["O", 0.1748, 0.285, 0.6979], ["Ti", 0.7088, 0.7735, 0.5599], ["O", 0.5481, 0.3118, 0.9071], ["N", 0.6182, 0.79, 0.8521], ["O", 0.2161, 0.0187, 0.6718], ["Ti", 0.5893, 0.0975, 0.5651], ["O", 0.665, 0.1296, 0.6958], ["O", 0.3854, 0.8961, 0.749], ["O", 0.5383, 0.5456, 0.8936], ["N", 0.1016, 0.6922, 0.8375], ["N", 0.2897, 0.2326, 0.8873], ["N", 0.1525, 0.5083, 0.6751], ["Hf", 0.6839, 0.4312, 0.8902], ["N", 0.7504, 0.492, 0.8263], ["O", 0.0101, 0.004, 0.6144], ["N", 0.8636, 0.5539, 0.6966], ["O", 0.561, 0.0555, 0.8917], ["O", 0.6263, 0.1332, 0.4885], ["Hf", 0.0316, 0.9419, 0.678], ["O", 0.1223, 0.1325, 0.478], ["N", 0.193, 0.447, 0.9435], ["O", 0.7684, 0.468, 0.9482], ["O", 0.3997, 0.3995, 0.835], ["O", 0.0753, 0.688, 0.6252], ["O", 0.2458, 0.2531, 0.6122], ["O", 0.5263, 0.0044, 0.6158], ["Hf", 0.3463, 0.0972, 0.6245], ["N", 0.3041, 0.5952, 0.8845], ["Ti", 0.9126, 0.0876, 0.903], ["Hf", 0.2818, 0.4392, 0.7211], ["N", 0.1204, 0.6422, 0.491], ["Hf", 0.2342, 0.1356, 0.7268], ["N", 0.6425, 0.8094, 0.6892], ["O", 0.2545, 0.689, 0.5681], ["N", 0.7442, 0.1021, 0.5858], ["O", 0.7704, 0.865, 0.6041], ["O", 0.6349, 0.9855, 0.7966], ["Ti", 0.5346, 0.5671, 0.6954], ["N", 0.4933, 0.4617, 0.5261], ["O", 0.5427, 0.7241, 0.5716], ["O", 0.8168, 0.0167, 0.8557], ["Ti", 0.0628, 0.5367, 0.8044], ["Ti", 0.3398, 0.555, 0.8229], ["N", 0.3969, 0.3717, 0.9802], ["O", 0.4089, 0.1398, 0.6912], ["Hf", 0.5942, 0.5362, 0.5803], ["O", 0.4727, 0.7737, 0.9544], ["O", 0.949, 0.4708, 0.6095], ["O", 0.6248, 0.6284, 0.4779], ["Hf", 0.0943, 0.3499, 0.6358], ["Ti", 0.7979, 0.4699, 0.7532], ["Hf", 0.3767, 0.8332, 0.5618], ["Ti", 0.9069, 0.3501, 0.8373], ["O", 0.893, 0.8708, 0.9773], ["N", 0.6408, 0.5778, 0.7448], ["O", 0.9486, 0.0111, 0.5172], ["O", 0.9755, 0.2486, 0.5762], ["O", 0.2775, 0.2991, 0.5093], ["N", 0.8551, 0.1707, 0.7853], ["Ti", 0.8722, 0.3711, 0.5551], ["Ti", 0.6472, 0.1666, 0.9227], ["O", 0.4713, 0.4085, 0.7031], ["N", 0.3652, 0.6266, 0.7029], ["N", 0.7604, 0.2493, 0.8752], ["N", 0.7604, 0.7444, 0.7813], ["O", 0.6494, 0.5368, 0.6498], ["O", 0.7585, 0.6191, 0.5661], ["Hf", 0.1576, 0.8438, 0.8772], ["O", 0.3107, 0.9918, 0.9541], ["O", 0.4678, 0.2187, 0.5815], ["O", 0.2941, 0.9857, 0.5769], ["N", 0.3544, 0.8754, 0.8694], ["Hf", 0.2771, 0.6145, 0.6322], ["N", 0.0422, 0.99, 0.8876], ["Ti", 0.7157, 0.1478, 0.8198], ["O", 0.5661, 0.1735, 0.9768], ["Hf", 0.0821, 0.6063, 0.5613], ["O", 0.0463, 0.0693, 0.7321], ["N", 0.0815, 0.7232, 0.9366], ["O", 0.9506, 0.2452, 0.9487], ["Hf", 0.6867, 0.9637, 0.6539], ["O", 0.3213, 0.8163, 0.498], ["O", 0.6288, 0.6242, 0.9893], ["Hf", 0.1169, 0.2841, 0.9146], ["Ti", 0.0645, 0.7932, 0.7808], ["O", 0.7332, 0.3474, 0.7148], ["O", 0.7327, 0.3899, 0.5922], ["O", 0.4009, 0.0822, 0.8234], ["Hf", 0.3863, 0.4109, 0.9094], ["O", 0.1783, 0.1678, 0.7966], ["N", 0.1453, 0.1592, 0.976], ["O", 0.5958, 0.2318, 0.7881], ["O", 0.0052, 0.6389, 0.7579], ["Hf", 0.3799, 0.0532, 0.8972], ["Ti", 0.1277, 0.578, 0.9038], ["Hf", 0.0191, 0.0617, 0.8097], ["O", 0.7993, 0.2973, 0.5063], ["Hf", 0.466, 0.9022, 0.8087], ["O", 0.9266, 0.2962, 0.668], ["Hf", 0.3556, 0.3639, 0.5636], ["Ti", 0.3166, 0.7993, 0.7032], ["N", 0.9457, 0.407, 0.7802], ["Ti", 0.916, 0.0808, 0.5732], ["O", 0.9164, 0.7883, 0.6892], ["O", 0.3557, 0.2717, 0.7573], ["O", 0.1855, 0.4669, 0.5837], ["O", 0.7702, 0.8107, 0.5032], ["N", 0.0339, 0.4476, 0.8678]]}, "definitions": "The barrier for holes is the channel's valence edge less the insulator's, and that for electrons is the insulator's conduction edge less the channel's. By our own rule, the glass's valence edge passes over one filled level for every 20 anions, which in oxides usually puts it 0.2 to 0.7 eV under the highest, and with nitrogen can put it further. Its conduction edge passes over up to as many empty levels that are spread over fewer than ten atoms.", "notes_on_the_results": {"why_null": "Most of this design's stacks have no gap, so charge can cross their interfaces and pin the line-up. The mean barriers are left null, as are those of each stack with no gap."}, "run_times": ["r²SCAN and HSE06 on the channel's crystal in our DFT code (8 atoms): 26 s on 16 vCPUs (Intel Xeon).", "melt, quench and vibrations of the glass with PET-MAD, 6 runs (104 atoms): 1,940 to 2,462 s each on 4 vCPUs (AMD EPYC).", "r²SCAN relaxation of the glass in our DFT code, 6 runs (104 atoms): 212 to 543 s each on 16 vCPUs (AMD EPYC, Intel Xeon).", "levels of the glass in our DFT code, once with HSE06 and twice with dielectric-dependent PBE0, 6 runs (104 atoms): 396 to 839 s each on 16 vCPUs (AMD EPYC, Intel Xeon).", "melt and quench of the insulator on the channel with PET-MAD, 10 runs (217 atoms): 717 to 1,630 s each on 16 vCPUs (AMD EPYC, Intel Xeon).", "r²SCAN relaxation of the stack in our DFT code, 10 runs (217 atoms): 202 to 380 s each on 16 vCPUs (Intel Xeon)."]}